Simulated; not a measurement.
{"formula": "HgOsCl6", "space_group": "C2/c", "property": "altermagnetism and spin splitting", "method": {"name": "r²SCAN+rVV10", "program": "dft", "known_error": "Its classing of a given order agreed with a second analysis for all 137 antiferromagnets in our tests, so it is as sure as the calculated order and structure."}, "notes": ["The values leave out spin–orbit coupling.", "The remaining notes are on the crystal's structure and ground state.", "Without a U, the gap in r²SCAN+rVV10 of a compound with moments on an open d shell can be several times too narrow.", "With spin–orbit coupling a gap in r²SCAN+rVV10 is usually too narrow, so it needn't be nearer the real one than the gap without.", "The magnetic orders were compared without spin–orbit coupling, which is strong on Os, and can change which is lowest.", "r²SCAN+rVV10 can choose the wrong magnetic order, or give one to a crystal that really has none."], "caution": "The crystal's structure or ground state is in some doubt; see the notes after the results.", "structure": {"cell": {"a": 10.838, "b": 6.03, "c": 13.5, "beta": 109.2}, "sites": [["Hg", "4e", 0, 0.5903, 0.25], ["Os", "4c", 0.25, 0.25, 0], ["Cl", "8f", 0.1485, 0.4097, 0.1058], ["Cl", "8f", 0.0514, 0.0952, 0.8961], ["Cl", "8f", 0.2015, 0.56, 0.8892]], "relaxed_in": "r²SCAN+rVV10", "starting_structure": "a calculated one from the Alexandria database"}, "values": {"is_altermagnet": false, "largest_spin_moment_within_a_sphere_μB": 1.12, "best_other_order_less_best_altermagnet_meV_per_magnetic_atom": -5.2}, "ground_state": {"method": "r²SCAN+rVV10", "program": "dft", "energy_above_hull_meV_per_atom": 21, "magnetic_order": "antiferromagnetic"}, "notes_on_the_results": {"notes": ["In the calculated order, spins are parallel out to 6.03 Å, and opposed in all of the Os–Os pairs at 6.20 Å and in none at 7.13 Å. The real crystal's pattern can be another.", "It isn't an altermagnet, since a translation takes one spin's atoms to the other's, which makes the two spins' bands the same at every k-point. Of the orders that were searched, the best altermagnet lies 5.2 meV per Os higher. That compares the best order of each sort on the structure and k-points of the search's rougher runs, and so leaves out what each gains by relaxing.", "The remaining notes are on the crystal's structure and ground state.", "The crystal's relaxation moved far from the starting structure.", "The ground state's band edges weren't searched for again with spin–orbit coupling, so its gap with that may be too wide.", "By the formula's charges, its Os has four 5d electrons, and in an octahedron spin–orbit coupling usually leaves such an ion with no moment (J = 0). So the real crystal may well have no moments on Os, and no order of them. In our tests K₂OsBr₆ and Ba₂YIrO₆ kept their moments even with the coupling, though both are really non-magnetic (Warzanowski et al., doi:10.1103/PhysRevB.108.125120, 2023; and Hammerath et al., arXiv:1707.06027, 2017)."]}}